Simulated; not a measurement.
{"material": "amorphous Al₆₀La₄₀ oxynitride with 44% N", "nominal_atomic_percent": {"Al": 26.91, "La": 17.94, "N": 24.26, "O": 30.88}, "how_its_cells_were_made": "The learned potential PET-MAD-S 1.6 cooled 6 melts of about 97 atoms (starting temperature 3300 to 4000 K) at 73 to 87 K/ps, with its pressure corrected to DFT's, to 45% of their starting temperature, and then to 300 K in a few ps. VASP, in r²SCAN+rVV10 without spin, then relaxed each glass's atoms and volume at 0 K. Springs kept the hot anions from pairing. So fast a quench leaves more disorder than a real glass has, and the composition may really crystallise or unmix.", "cell": "Number 5 of 6. One cell's values scatter about the glass's.", "atoms_in_the_cell": {"Al": 26, "La": 17, "N": 23, "O": 30}, "structure": {"method": "A learned potential's quench, last relaxed in r²SCAN+rVV10 by our DFT code.", "cubic_cell_side_angstrom": 11.175, "positions_angstrom": {"Al": [[2.85, 6.16, 2.34], [7.64, 8.11, 3.19], [10.55, 6.78, 10.18], [0.4, 10.22, 10.73], [7.19, 4.04, 7.38], [5.44, 8.32, 1.71], [9.19, 1.61, 4.92], [6.73, 9.44, 7.94], [6.35, 7.6, 5.94], [5.91, 10.29, 10.64], [6.42, 2.24, 5.78], [2.7, 10.18, 8.54], [2.93, 6.09, 5.57], [7.32, 7.4, 11.02], [5.81, 5.81, 1.39], [0.45, 5.45, 1.58], [3.19, 2.5, 6.45], [7.89, 9.91, 1.53], [2.95, 3.32, 0.76], [4.94, 5.19, 9.81], [4.98, 4.98, 6.61], [9.08, 8.96, 9.79], [4.62, 7.42, 7.97], [8.3, 6.81, 8.06], [10.04, 10.79, 2.49], [10.26, 4.4, 8.26]], "La": [[0.55, 1.29, 8.01], [5.36, 10.77, 4.43], [4.38, 3.6, 3.84], [2.17, 4.5, 8.78], [6.81, 1.96, 1.53], [0.55, 4.09, 5.03], [8.46, 1.06, 8.89], [2.91, 7.91, 10.77], [8.12, 4.81, 3.8], [10.6, 2.06, 0.59], [8.41, 4.55, 10.75], [11.02, 7.57, 3.7], [3.12, 0.22, 1.15], [9.0, 9.83, 5.71], [5.07, 1.97, 9.39], [0.52, 8.02, 7.29], [1.38, 11.05, 4.77]], "N": [[4.6, 6.8, 6.18], [9.17, 9.15, 2.78], [7.56, 9.36, 10.95], [3.28, 4.34, 6.34], [10.71, 5.34, 0.11], [6.36, 4.13, 5.65], [1.61, 10.54, 7.18], [5.3, 0.67, 0.21], [6.28, 5.84, 10.79], [6.54, 7.58, 7.89], [10.92, 8.61, 10.12], [4.29, 6.88, 1.62], [6.39, 9.57, 2.68], [7.63, 7.17, 4.72], [7.31, 1.25, 4.55], [2.21, 10.28, 10.29], [8.72, 7.1, 9.87], [1.17, 6.5, 5.6], [8.57, 4.97, 7.95], [7.08, 7.14, 1.71], [3.92, 3.81, 10.48], [3.65, 6.35, 9.11], [10.41, 0.64, 3.92]], "O": [[3.16, 5.54, 3.91], [2.11, 4.64, 1.65], [1.38, 7.05, 1.92], [3.29, 10.67, 3.41], [2.89, 2.14, 8.14], [1.69, 2.17, 0.36], [4.82, 9.1, 0.22], [9.44, 7.78, 7.08], [9.48, 3.36, 4.97], [4.67, 1.78, 5.72], [8.69, 0.34, 1.43], [8.45, 9.86, 8.31], [6.97, 2.25, 7.48], [5.63, 4.5, 8.23], [7.26, 2.47, 10.37], [0.24, 10.76, 1.3], [1.87, 2.08, 5.39], [6.0, 10.73, 8.9], [6.08, 4.37, 2.41], [6.45, 9.5, 6.14], [3.87, 2.42, 2.02], [0.06, 5.92, 8.7], [10.73, 5.29, 3.13], [11.12, 9.18, 5.27], [10.06, 3.01, 9.44], [9.59, 0.9, 6.63], [3.88, 8.94, 8.39], [0.34, 3.63, 7.3], [8.73, 3.32, 1.57], [10.56, 0.33, 9.96]]}}, "density": {"method": "The volume that VASP's r²SCAN+rVV10 gave after the learned potential's quench.", "known_error": "It was 4% from the measured density (root mean square) in 45 oxide glasses and dense films.", "g_per_cm3": 4.6}, "thermal_conductivity": {"method": "Calculated by the harmonic theory of Allen and Feldman, in r²SCAN+rVV10 without spin, by our plane-wave PAW DFT code. That relaxed the cell's atoms again at its volume, to 0.003 eV/Å, and found its force constants by perturbation theory, at 500 eV and Γ. They were interpolated to 4×4×4 wavevectors, with the long-ranged forces of the Born charges. A mode's diffusivity sums its couplings to the others by the heat flux, and we gave that sum's delta function a Gaussian's standard deviation of 1.3 meV, which is four spacings of the lower half of the modes. The modes have Bose–Einstein statistics, and the structure is frozen at every temperature. Anharmonicity, the long free paths of sound waves, any electrons' heat and a film's interfaces are left out.", "known_error": "It usually reads low, and it failed its check on films. For about 55 bulk oxide glasses at room temperature, it gave a median 0.8 of the measured value, and 0.65 to 1.1 for eight in ten. About a quarter of those were measured as diffusivities, which we multiplied by our own heat capacities. For 19 oxide and nitride films the median was 0.8 too, but that range was 0.5 to 1.6, and it predicted the changes between one laboratory's films no better than assuming none. In–Zn and In–Ga–Zn oxides read 0.45 to 0.75, and no oxide of Hf or Zr could be checked. Other temperatures are nearly unchecked, and the cold values can be much lower still, as Si₃N₄'s was at 100 K.", "at_300_k_w_per_m_k": 0.756, "along_x_y_and_z_at_300_k_w_per_m_k": [0.813, 0.734, 0.723], "by_temperature_w_per_m_k": {"100 K": 0.353, "150 K": 0.505, "200 K": 0.618, "250 K": 0.699, "300 K": 0.756, "400 K": 0.829, "500 K": 0.87, "600 K": 0.895}}, "dielectric_response": {"method": "Perturbation theory in r²SCAN+rVV10 by our DFT code, on a shifted 2×2×2 mesh, with the ions' part from the harmonic modes at Γ. One soft mode can dominate that part in a cell.", "known_error": "These weren't themselves checked against measurements. In 356 oxide cells both constants were a median 2% above those of a method in VASP, whose static constant erred by about 25% against measured oxides. That one was 1.6 to 1.8 times too high for five of nine films with much La or Zr, and only 0.4 to 0.6 of the four highest measured constants, those of Nb₂O₅, SrTa₂O₆, LaLuO₃ and a bismuth borate.", "electronic_dielectric_constant": 4.28, "static_dielectric_constant": 16.6, "mean_born_charges_e": {"Al": 2.48, "La": 3.99, "N": -2.63, "O": -2.4}}, "run_times": ["r²SCAN+rVV10 relaxation, perturbation theory with a field and Allen–Feldman sums in our DFT code (96 atoms): 567 s on 16 vCPUs (AMD EPYC)."]}